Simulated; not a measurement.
{"material": "amorphous Dy₀.₆Hf₀.₄O₁.₇ on SiGe₃", "family": "amorphous insulators on silicon, germanium and other cubic channels", "design": {"channel": "SiGe3", "host": "Dy", "guest": "Hf", "share": 0.4, "nitrogen": 0}, "what": "one periodic stack of amorphous Dy₀.₆Hf₀.₄O₁.₇ and SiGe₃(001), with two interfaces", "formula": "Dy26Hf17Ge64O89Si24", "method": "A stack is periodic, with two abrupt interfaces on SiGe₃(001), and has no native oxide, interlayer, hydrogen or fixed charge. The insulator has just enough extra anions to take the electrons of the faces' cut bonds. The channel is an unstrained, ordered cell of eight atoms, and not a random alloy. The insulator was melted and quenched between the faces by the learned potential PET-MAD, with every mass set to 25 u, under restraints that keep the channel whole, its back bonds free of anions, the anions apart and the film unpolarised. Then r²SCAN relaxed it for up to about eight steps at one k-point, with the channel's inner planes held, and lined up the two sides by the potentials at their atoms. The insulator's edges are medians over 6 cells of the glass alone, which PET-MAD quenched and r²SCAN relaxed. They are from PBE0 with 1/ε∞ of exact exchange, in one snapshot of PET-MAD's zero-point and 300 K vibrations. The channel's edges are HSE06's at r²SCAN's lattice, with the valence edge raised as spin–orbit coupling raises r²SCAN's. The code is our DFT code, but for the channel's lattice and spin–orbit shift and the glass's ε∞, which are VASP's.", "check_against_measurements": {"summary": "This method failed its check, against internal photoemission from one group on 12 channels and photoemission from seven groups on silicon. Between channels, a change in the insulator's conduction edge over the channel's valence edge was 0.68 eV off (root mean square), where 0.5 was allowed and predicting no change gives 0.70. A change of insulator was 0.69 eV off for electrons, against 0.64, and 0.87 for holes, against 0.92. Without silica, both were about twice as far off as predicting no change. Against internal photoemission, the conduction edges of insulators other than silica lay 0.5 eV too low on silicon, on average, and 0.5 eV too high on germanium. Barriers for holes were 0.7 eV too high on average, and Al₂O₃'s and HfO₂'s on silicon 0.9 to 2.3 eV too high. Nine of the alloy channels weren't compared, SiGe among them. The channel's gap, which the barrier for electrons subtracts, is unchecked, as are the density, the permittivity and the bonds.", "properties": {}}, "known_limit": "Where our DFT code holds a lanthanide's 4f shell in the core, it uses pslibrary's PAW files with an added f projector. That projector was set by agreement with VASP, so a repeat in VASP isn't wholly independent.", "caveats": ["The potential feels no long-range field, and it sets where the ions near the interface end up, and so the interface's dipole. Melting eight pairs again in r²SCAN moved their mean barriers by up to 0.7 eV, and the standard errors leave that out.", "A stack has a gap if r²SCAN gives it over 0.3 eV at its one k-point. The others are averaged in, and the mean is unsound if they are the majority.", "The learned potential treated Dy as Y. DFT has Dy with its 4f shell in the core, so the edges leave out any 4f levels.", "By our own rule, a cell is partly crystallised if its cations' strongest Bragg peak is over half a perfect crystal's. Glassy ones have 0.15 to 0.4 of it, and some lie between.", "The hybrid's gaps of these glasses can miss those of real films by about 2 eV either way. Silica's is 9.9 eV against a measured 8.9 (Afanas'ev and Stesmans, 2000)."], "this_stack": {"electron_barrier_ev": 2.032, "hole_barrier_ev": 3.212, "r2scan_gap_at_one_k_point_ev": 1.226}, "mean_of_all_stacks": {"electron_barrier_ev": 2.362, "hole_barrier_ev": 2.882, "percent_with_a_gap": 70.0}, "partly_crystallised": false, "strongest_bragg_peak_of_the_cations": 0.283, "mean_atom_of_the_channel_faces": {"bonds_to_insulator_anions": 2.062, "bonds_to_insulator_cations": 0.0, "bonds_along_the_face": 0.0, "share_with_under_four_bonds": 0.0}, "largest_force_left_ev_angstrom": 0.124, "quench_ps": 13.8, "structure_from_learned_potential": {"lattice_angstrom": [[11.229, 0.0, 0.0], [0.0, 11.229, 0.0], [0.0, 0.0, 30.798]], "sites_fractional": [["Ge", 0.0339, 0.0122, 0.4591], ["Ge", 0.2258, 0.2467, 0.4618], ["Ge", 0.0231, 0.5151, 0.4575], ["Ge", 0.2449, 0.7276, 0.463], ["Ge", 0.5138, 0.0029, 0.4465], ["Ge", 0.7465, 0.2269, 0.4461], ["Ge", 0.5138, 0.5123, 0.4595], ["Ge", 0.7188, 0.7365, 0.4591], ["Ge", 0.365, 0.1309, 0.4125], ["Ge", 0.3735, 0.617, 0.4114], ["Ge", 0.8903, 0.1092, 0.4078], ["Ge", 0.8715, 0.6271, 0.4154], ["Si", 0.1283, 0.3793, 0.4096], ["Si", 0.139, 0.8716, 0.4138], ["Si", 0.6286, 0.3804, 0.4117], ["Si", 0.6277, 0.865, 0.405], ["Si", 0.2503, 0.9984, 0.3664], ["Si", 0.2504, 0.4982, 0.365], ["Si", 0.7515, 0.9957, 0.3642], ["Si", 0.7521, 0.5015, 0.3669], ["Ge", 0.0037, 0.2521, 0.3651], ["Ge", 0.0016, 0.7533, 0.3686], ["Ge", 0.4996, 0.2545, 0.3671], ["Ge", 0.495, 0.745, 0.3643], ["Ge", 0.1264, 0.1236, 0.319], ["Ge", 0.3736, 0.3764, 0.319], ["Ge", 0.1264, 0.6236, 0.319], ["Ge", 0.3736, 0.8764, 0.319], ["Ge", 0.6264, 0.1236, 0.319], ["Ge", 0.8736, 0.3764, 0.319], ["Ge", 0.6264, 0.6236, 0.319], ["Ge", 0.8736, 0.8764, 0.319], ["Ge", 0.0014, 0.9986, 0.2724], ["Ge", 0.2486, 0.2514, 0.2724], ["Ge", 0.0014, 0.4986, 0.2724], ["Ge", 0.2486, 0.7514, 0.2724], ["Ge", 0.5014, 0.9986, 0.2724], ["Ge", 0.7486, 0.2514, 0.2724], ["Ge", 0.5014, 0.4986, 0.2724], ["Ge", 0.7486, 0.7514, 0.2724], ["Ge", 0.3736, 0.1236, 0.2269], ["Ge", 0.3736, 0.6236, 0.2269], ["Ge", 0.8736, 0.1236, 0.2269], ["Ge", 0.8736, 0.6236, 0.2269], ["Si", 0.1264, 0.3764, 0.2269], ["Si", 0.1264, 0.8764, 0.2269], ["Si", 0.6264, 0.3764, 0.2269], ["Si", 0.6264, 0.8764, 0.2269], ["Si", 0.2486, 0.9986, 0.1823], ["Si", 0.2486, 0.4986, 0.1823], ["Si", 0.7486, 0.9986, 0.1823], ["Si", 0.7486, 0.4986, 0.1823], ["Ge", 0.0014, 0.2514, 0.1823], ["Ge", 0.0014, 0.7514, 0.1823], ["Ge", 0.5014, 0.2514, 0.1823], ["Ge", 0.5014, 0.7514, 0.1823], ["Ge", 0.1264, 0.1236, 0.1367], ["Ge", 0.3736, 0.3764, 0.1367], ["Ge", 0.1264, 0.6236, 0.1367], ["Ge", 0.3736, 0.8764, 0.1367], ["Ge", 0.6264, 0.1236, 0.1367], ["Ge", 0.8736, 0.3764, 0.1367], ["Ge", 0.6264, 0.6236, 0.1367], ["Ge", 0.8736, 0.8764, 0.1367], ["Ge", 0.0061, 0.9996, 0.0878], ["Ge", 0.2506, 0.2524, 0.0885], ["Ge", 0.0006, 0.5053, 0.0906], ["Ge", 0.2527, 0.7516, 0.0873], ["Ge", 0.5043, 0.9977, 0.0908], ["Ge", 0.7579, 0.244, 0.0905], ["Ge", 0.508, 0.4971, 0.0893], ["Ge", 0.7476, 0.7478, 0.0885], ["Ge", 0.3833, 0.1235, 0.0446], ["Ge", 0.3888, 0.6265, 0.0428], ["Ge", 0.878, 0.1207, 0.041], ["Ge", 0.8728, 0.6213, 0.0417], ["Si", 0.1367, 0.3965, 0.0466], ["Si", 0.1365, 0.8847, 0.0404], ["Si", 0.6445, 0.3765, 0.047], ["Si", 0.6282, 0.8784, 0.044], ["Si", 0.2862, 0.9885, 0.9961], ["Si", 0.2603, 0.5132, 0.9982], ["Si", 0.75, 0.9882, 0.9975], ["Si", 0.78, 0.4688, 0.9975], ["Ge", 0.9984, 0.2818, 0.0053], ["Ge", 0.9804, 0.7759, 0.9999], ["Ge", 0.538, 0.2351, 0.003], ["Ge", 0.4907, 0.7772, 0.9938], ["O", 0.863, 0.8341, 0.6], ["Hf", 0.3465, 0.047, 0.6881], ["Dy", 0.0838, 0.9474, 0.7095], ["O", 0.3166, 0.7745, 0.5114], ["Dy", 0.1405, 0.1885, 0.6174], ["Dy", 0.8566, 0.3724, 0.7938], ["O", 0.3318, 0.6241, 0.6836], ["O", 0.7098, 0.1358, 0.578], ["O", 0.5459, 0.5088, 0.8728], ["Dy", 0.1529, 0.4768, 0.8411], ["Hf", 0.9681, 0.2703, 0.9001], ["O", 0.8531, 0.7321, 0.7255], ["O", 0.3652, 0.1556, 0.8688], ["O", 0.5006, 0.9848, 0.5036], ["O", 0.0807, 0.2643, 0.9566], ["O", 0.5263, 0.2865, 0.947], ["O", 0.3288, 0.4146, 0.7291], ["O", 0.7546, 0.8004, 0.508], ["O", 0.2014, 0.6202, 0.9702], ["Dy", 0.5233, 0.5082, 0.9402], ["Dy", 0.5317, 0.8554, 0.7733], ["O", 0.7292, 0.5228, 0.7623], ["Hf", 0.609, 0.1345, 0.5248], ["Dy", 0.9858, 0.4699, 0.6418], ["O", 0.5052, 0.9962, 0.8202], ["O", 0.5379, 0.3466, 0.608], ["O", 0.4882, 0.219, 0.7887], ["O", 0.3977, 0.002, 0.7468], ["Hf", 0.3555, 0.0994, 0.8026], ["O", 0.3354, 0.4864, 0.5828], ["Hf", 0.6312, 0.8465, 0.8927], ["O", 0.3222, 0.7966, 0.8844], ["O", 0.8603, 0.1385, 0.9214], ["O", 0.7163, 0.9476, 0.9462], ["Dy", 0.9099, 0.9362, 0.9136], ["O", 0.804, 0.5689, 0.658], ["Hf", 0.4125, 0.3282, 0.5542], ["O", 0.8836, 0.3776, 0.9794], ["O", 0.9898, 0.4394, 0.5053], ["O", 0.9991, 0.7427, 0.9419], ["Dy", 0.4254, 0.6463, 0.5556], ["O", 0.2037, 0.006, 0.5882], ["O", 0.1022, 0.5949, 0.6065], ["Hf", 0.184, 0.7035, 0.6512], ["Dy", 0.464, 0.7876, 0.6547], ["O", 0.2081, 0.1853, 0.7818], ["O", 0.9752, 0.1093, 0.5921], ["Dy", 0.882, 0.8654, 0.7934], ["O", 0.9789, 0.9339, 0.8476], ["O", 0.6042, 0.6354, 0.478], ["O", 0.0365, 0.4491, 0.7783], ["O", 0.3136, 0.7449, 0.6077], ["O", 0.9934, 0.9433, 0.5065], ["O", 0.1202, 0.2045, 0.8795], ["O", 0.9218, 0.2339, 0.8368], ["Hf", 0.1835, 0.7451, 0.9234], ["Hf", 0.0351, 0.6316, 0.7562], ["O", 0.5435, 0.7244, 0.9417], ["O", 0.0465, 0.3483, 0.5862], ["Dy", 0.1349, 0.3091, 0.7327], ["O", 0.5001, 0.4862, 0.7872], ["O", 0.1273, 0.6603, 0.8696], ["O", 0.7148, 0.9956, 0.8628], ["Dy", 0.5623, 0.3107, 0.73], ["O", 0.1777, 0.1131, 0.6875], ["Dy", 0.577, 0.1537, 0.6305], ["O", 0.6206, 0.7538, 0.8304], ["O", 0.8147, 0.3793, 0.6085], ["O", 0.5028, 0.9699, 0.9094], ["Dy", 0.0225, 0.9363, 0.5749], ["Hf", 0.703, 0.6213, 0.7089], ["O", 0.4378, 0.4917, 0.5089], ["O", 0.7968, 0.7782, 0.8922], ["O", 0.7767, 0.2299, 0.5018], ["Dy", 0.0619, 0.0966, 0.8225], ["O", 0.0013, 0.444, 0.8837], ["Dy", 0.341, 0.3995, 0.6545], ["O", 0.6398, 0.1046, 0.4557], ["Dy", 0.6551, 0.1288, 0.9189], ["Dy", 0.8794, 0.2519, 0.5619], ["O", 0.1418, 0.6109, 0.483], ["Dy", 0.3751, 0.9497, 0.5636], ["Hf", 0.3269, 0.9781, 0.8963], ["O", 0.6894, 0.1903, 0.6891], ["O", 0.1203, 0.1367, 0.4784], ["Hf", 0.8211, 0.1242, 0.7278], ["O", 0.3566, 0.8663, 0.9785], ["O", 0.0437, 0.8229, 0.6558], ["O", 0.384, 0.7418, 0.7855], ["O", 0.7797, 0.5024, 0.8457], ["O", 0.6778, 0.7767, 0.6596], ["O", 0.2714, 0.8746, 0.6843], ["O", 0.878, 0.9865, 0.6856], ["Dy", 0.1473, 0.473, 0.5492], ["O", 0.5416, 0.6975, 0.7256], ["O", 0.7072, 0.5193, 0.957], ["Hf", 0.3753, 0.5846, 0.7476], ["O", 0.2896, 0.0789, 0.9538], ["O", 0.086, 0.8073, 0.7619], ["O", 0.2083, 0.5995, 0.7817], ["O", 0.6457, 0.1149, 0.9919], ["O", 0.0709, 0.5967, 0.6941], ["O", 0.9367, 0.2609, 0.7308], ["Hf", 0.6471, 0.1058, 0.8154], ["Hf", 0.6689, 0.4644, 0.6237], ["O", 0.9672, 0.0284, 0.7627], ["O", 0.7208, 0.9876, 0.7679], ["O", 0.2607, 0.3142, 0.5127], ["O", 0.1446, 0.3577, 0.6656], ["O", 0.7222, 0.2321, 0.7727], ["O", 0.4663, 0.9852, 0.6455], ["O", 0.2447, 0.9784, 0.8329], ["O", 0.3381, 0.4264, 0.9671], ["O", 0.5935, 0.4751, 0.6848], ["O", 0.1536, 0.9182, 0.9213], ["O", 0.3022, 0.4006, 0.8727], ["O", 0.885, 0.9039, 0.9909], ["Dy", 0.9106, 0.6232, 0.879], ["O", 0.5182, 0.8176, 0.5812], ["Hf", 0.6364, 0.5746, 0.8208], ["Dy", 0.4707, 0.3422, 0.8451], ["Dy", 0.223, 0.7831, 0.8186], ["O", 0.5361, 0.2837, 0.5098], ["O", 0.6304, 0.2339, 0.8605], ["O", 0.9344, 0.6747, 0.8101], ["Hf", 0.8536, 0.8239, 0.6644], ["Dy", 0.7007, 0.765, 0.5734], ["O", 0.3079, 0.2658, 0.6041], ["Dy", 0.2656, 0.2639, 0.9238], ["O", 0.613, 0.5914, 0.5848], ["O", 0.4681, 0.1298, 0.5677], ["O", 0.4352, 0.2146, 0.6846]]}, "structure_after_r2scan": {"lattice_angstrom": [[11.229, 0.0, 0.0], [0.0, 11.229, 0.0], [0.0, 0.0, 30.798]], "sites_fractional": [["Ge", 0.0264, 0.0107, 0.4595], ["Ge", 0.2174, 0.2435, 0.4568], ["Ge", 0.0228, 0.5169, 0.456], ["Ge", 0.2351, 0.7322, 0.4596], ["Ge", 0.5042, 0.9975, 0.4449], ["Ge", 0.7353, 0.2216, 0.449], ["Ge", 0.5148, 0.5177, 0.4597], ["Ge", 0.7182, 0.7387, 0.4544], ["Ge", 0.3618, 0.1293, 0.4112], ["Ge", 0.3724, 0.6195, 0.4118], ["Ge", 0.8828, 0.1114, 0.4098], ["Ge", 0.8705, 0.6248, 0.4142], ["Si", 0.1233, 0.3807, 0.4077], ["Si", 0.1311, 0.8749, 0.4126], ["Si", 0.6268, 0.3793, 0.4136], ["Si", 0.6212, 0.8652, 0.4033], ["Si", 0.2476, 0.9977, 0.3652], ["Si", 0.2506, 0.4981, 0.3644], ["Si", 0.7497, 0.9961, 0.364], ["Si", 0.7501, 0.4986, 0.3666], ["Ge", 0.9997, 0.2499, 0.3647], ["Ge", 0.9996, 0.7522, 0.3673], ["Ge", 0.4995, 0.254, 0.367], ["Ge", 0.4925, 0.743, 0.3627], ["Ge", 0.1264, 0.1236, 0.319], ["Ge", 0.3736, 0.3764, 0.319], ["Ge", 0.1264, 0.6236, 0.319], ["Ge", 0.3736, 0.8764, 0.319], ["Ge", 0.6264, 0.1236, 0.319], ["Ge", 0.8736, 0.3764, 0.319], ["Ge", 0.6264, 0.6236, 0.319], ["Ge", 0.8736, 0.8764, 0.319], ["Ge", 0.0014, 0.9986, 0.2724], ["Ge", 0.2486, 0.2514, 0.2724], ["Ge", 0.0014, 0.4986, 0.2724], ["Ge", 0.2486, 0.7514, 0.2724], ["Ge", 0.5014, 0.9986, 0.2724], ["Ge", 0.7486, 0.2514, 0.2724], ["Ge", 0.5014, 0.4986, 0.2724], ["Ge", 0.7486, 0.7514, 0.2724], ["Ge", 0.3736, 0.1236, 0.2269], ["Ge", 0.3736, 0.6236, 0.2269], ["Ge", 0.8736, 0.1236, 0.2269], ["Ge", 0.8736, 0.6236, 0.2269], ["Si", 0.1264, 0.3764, 0.2269], ["Si", 0.1264, 0.8764, 0.2269], ["Si", 0.6264, 0.3764, 0.2269], ["Si", 0.6264, 0.8764, 0.2269], ["Si", 0.2486, 0.9986, 0.1823], ["Si", 0.2486, 0.4986, 0.1823], ["Si", 0.7486, 0.9986, 0.1823], ["Si", 0.7486, 0.4986, 0.1823], ["Ge", 0.0014, 0.2514, 0.1823], ["Ge", 0.0014, 0.7514, 0.1823], ["Ge", 0.5014, 0.2514, 0.1823], ["Ge", 0.5014, 0.7514, 0.1823], ["Ge", 0.1264, 0.1236, 0.1367], ["Ge", 0.3736, 0.3764, 0.1367], ["Ge", 0.1264, 0.6236, 0.1367], ["Ge", 0.3736, 0.8764, 0.1367], ["Ge", 0.6264, 0.1236, 0.1367], ["Ge", 0.8736, 0.3764, 0.1367], ["Ge", 0.6264, 0.6236, 0.1367], ["Ge", 0.8736, 0.8764, 0.1367], ["Ge", 0.0014, 0.001, 0.0877], ["Ge", 0.2475, 0.2542, 0.089], ["Ge", 0.9982, 0.5069, 0.0903], ["Ge", 0.2473, 0.7527, 0.0869], ["Ge", 0.5005, 0.9994, 0.0908], ["Ge", 0.7557, 0.2454, 0.091], ["Ge", 0.5024, 0.4996, 0.0901], ["Ge", 0.7452, 0.7489, 0.0896], ["Ge", 0.3748, 0.1235, 0.0443], ["Ge", 0.3763, 0.6189, 0.0422], ["Ge", 0.8662, 0.1164, 0.0404], ["Ge", 0.8665, 0.6237, 0.0418], ["Si", 0.1275, 0.3907, 0.0457], ["Si", 0.127, 0.8837, 0.0387], ["Si", 0.6359, 0.3765, 0.0487], ["Si", 0.6214, 0.8739, 0.0452], ["Si", 0.2787, 0.9863, 0.9961], ["Si", 0.2471, 0.5052, 0.9965], ["Si", 0.7333, 0.9839, 0.9964], ["Si", 0.7668, 0.4725, 0.9996], ["Ge", 0.9824, 0.2796, 0.006], ["Ge", 0.9657, 0.7796, 0.9981], ["Ge", 0.5336, 0.2314, 0.0052], ["Ge", 0.4813, 0.7698, 0.9966], ["O", 0.8117, 0.8155, 0.597], ["Hf", 0.3006, 0.0258, 0.6855], ["Dy", 0.0322, 0.928, 0.7051], ["O", 0.2996, 0.7817, 0.5091], ["Dy", 0.109, 0.1715, 0.6169], ["Dy", 0.8109, 0.3628, 0.8003], ["O", 0.3009, 0.6163, 0.6808], ["O", 0.6715, 0.1202, 0.58], ["O", 0.5083, 0.4923, 0.876], ["Dy", 0.1114, 0.4637, 0.8354], ["Hf", 0.9367, 0.2489, 0.8985], ["O", 0.8237, 0.7015, 0.7273], ["O", 0.3298, 0.1443, 0.8664], ["O", 0.4832, 0.9762, 0.5018], ["O", 0.052, 0.2624, 0.9544], ["O", 0.5216, 0.2833, 0.9497], ["O", 0.3433, 0.4071, 0.7215], ["O", 0.7537, 0.8153, 0.5012], ["O", 0.1861, 0.6141, 0.9698], ["Dy", 0.5108, 0.4927, 0.9432], ["Dy", 0.4936, 0.8428, 0.7724], ["O", 0.6843, 0.5045, 0.7665], ["Hf", 0.5822, 0.1264, 0.5241], ["Dy", 0.9548, 0.4564, 0.6409], ["O", 0.4676, 0.9852, 0.819], ["O", 0.5031, 0.3393, 0.609], ["O", 0.4515, 0.2089, 0.7869], ["O", 0.3633, 0.9913, 0.7434], ["Hf", 0.3201, 0.0876, 0.7997], ["O", 0.3161, 0.4854, 0.5803], ["Hf", 0.5969, 0.8322, 0.893], ["O", 0.2918, 0.7829, 0.8807], ["O", 0.8247, 0.126, 0.9211], ["O", 0.688, 0.9357, 0.9466], ["Dy", 0.8718, 0.9231, 0.9101], ["O", 0.7759, 0.5748, 0.6552], ["Hf", 0.3926, 0.3287, 0.5505], ["O", 0.8684, 0.3786, 0.9831], ["O", 0.9854, 0.4426, 0.5034], ["O", 0.9745, 0.7357, 0.9406], ["Dy", 0.3926, 0.6432, 0.5523], ["O", 0.1729, 0.9942, 0.59], ["O", 0.0802, 0.5689, 0.6055], ["Hf", 0.1525, 0.6912, 0.6487], ["Dy", 0.434, 0.774, 0.6496], ["O", 0.1696, 0.1727, 0.7803], ["O", 0.9415, 0.0837, 0.5979], ["Dy", 0.8488, 0.8459, 0.7908], ["O", 0.9535, 0.9079, 0.8452], ["O", 0.6085, 0.6387, 0.4808], ["O", 0.9851, 0.4272, 0.7723], ["O", 0.2806, 0.7393, 0.6043], ["O", 0.9897, 0.9455, 0.5085], ["O", 0.083, 0.1666, 0.8816], ["O", 0.8897, 0.2117, 0.8355], ["Hf", 0.1568, 0.7289, 0.9208], ["Hf", 0.9904, 0.6133, 0.7525], ["O", 0.5244, 0.7164, 0.9433], ["O", 0.0058, 0.3246, 0.5875], ["Dy", 0.0712, 0.2705, 0.7283], ["O", 0.4484, 0.4807, 0.7935], ["O", 0.0952, 0.6407, 0.8687], ["O", 0.6847, 0.9835, 0.8624], ["Dy", 0.5116, 0.294, 0.726], ["O", 0.1317, 0.095, 0.6871], ["Dy", 0.5292, 0.1399, 0.6291], ["O", 0.5753, 0.7421, 0.8318], ["O", 0.7806, 0.3696, 0.6097], ["O", 0.4739, 0.9603, 0.9075], ["Dy", 0.9916, 0.9151, 0.5767], ["Hf", 0.6668, 0.6005, 0.7114], ["O", 0.4323, 0.4917, 0.5074], ["O", 0.7638, 0.7657, 0.8902], ["O", 0.7575, 0.2188, 0.5056], ["Dy", 0.0292, 0.0751, 0.8207], ["O", 0.9581, 0.4212, 0.8765], ["Dy", 0.3032, 0.3928, 0.6504], ["O", 0.6277, 0.0995, 0.4563], ["Dy", 0.6201, 0.1148, 0.9179], ["Dy", 0.8406, 0.2248, 0.5688], ["O", 0.1354, 0.617, 0.4795], ["Dy", 0.3436, 0.9409, 0.5612], ["Hf", 0.2964, 0.9647, 0.8931], ["O", 0.6332, 0.1588, 0.6897], ["O", 0.1171, 0.1338, 0.4769], ["Hf", 0.774, 0.098, 0.7247], ["O", 0.3567, 0.8678, 0.9827], ["O", 0.0036, 0.8036, 0.6486], ["O", 0.336, 0.7396, 0.7813], ["O", 0.7362, 0.4949, 0.8488], ["O", 0.6321, 0.7585, 0.6685], ["O", 0.2235, 0.8585, 0.6823], ["O", 0.8309, 0.9463, 0.6869], ["Dy", 0.1269, 0.4348, 0.5522], ["O", 0.5078, 0.6675, 0.7328], ["O", 0.6974, 0.5207, 0.9576], ["Hf", 0.3428, 0.5759, 0.7465], ["O", 0.2747, 0.0706, 0.9525], ["O", 0.041, 0.7921, 0.7589], ["O", 0.1685, 0.5805, 0.7778], ["O", 0.6348, 0.1083, 0.9916], ["O", 0.0385, 0.5863, 0.6909], ["O", 0.8907, 0.2294, 0.7159], ["Hf", 0.6137, 0.091, 0.8147], ["Hf", 0.638, 0.4596, 0.6221], ["O", 0.9278, 0.0144, 0.7612], ["O", 0.6808, 0.9653, 0.7682], ["O", 0.2514, 0.3172, 0.5063], ["O", 0.1146, 0.3444, 0.6663], ["O", 0.6948, 0.2121, 0.7723], ["O", 0.4202, 0.969, 0.6411], ["O", 0.2106, 0.9643, 0.8298], ["O", 0.3181, 0.417, 0.9635], ["O", 0.5814, 0.4563, 0.6843], ["O", 0.1404, 0.9038, 0.9233], ["O", 0.2529, 0.379, 0.868], ["O", 0.8705, 0.9075, 0.9868], ["Dy", 0.8766, 0.6082, 0.8795], ["O", 0.4911, 0.8101, 0.5786], ["Hf", 0.5905, 0.5638, 0.8228], ["Dy", 0.43, 0.3307, 0.8444], ["Dy", 0.1759, 0.769, 0.8158], ["O", 0.5186, 0.2786, 0.5081], ["O", 0.5945, 0.2213, 0.8589], ["O", 0.9069, 0.6533, 0.8109], ["Hf", 0.8102, 0.785, 0.6602], ["Dy", 0.6674, 0.7528, 0.5587], ["O", 0.2542, 0.2771, 0.5927], ["Dy", 0.2291, 0.2495, 0.9213], ["O", 0.5804, 0.5867, 0.5832], ["O", 0.4311, 0.1276, 0.5642], ["O", 0.3805, 0.1972, 0.6775]]}, "definitions": "The barrier for holes is the channel's valence edge less the insulator's, and that for electrons is the insulator's conduction edge less the channel's. By our own rule, the glass's valence edge passes over one filled level for every 20 anions, which in oxides usually puts it 0.2 to 0.7 eV under the highest, and with nitrogen can put it further. Its conduction edge passes over up to as many empty levels that are spread over fewer than ten atoms.", "run_times": ["r²SCAN and HSE06 on the channel's crystal in our DFT code (8 atoms): 227 s on 16 vCPUs (AMD EPYC).", "melt, quench and vibrations of the glass with PET-MAD, 6 runs (100 atoms): 856 to 1,541 s each on 4 vCPUs (AMD EPYC, Intel Xeon).", "r²SCAN relaxation of the glass in our DFT code, 6 runs (100 atoms): 119 to 404 s each on 16 vCPUs (AMD EPYC, Intel Xeon).", "levels of the glass in our DFT code, once with HSE06 and twice with dielectric-dependent PBE0, 6 runs (100 atoms): 365 to 754 s each on 16 vCPUs (AMD EPYC).", "melt and quench of the insulator on the channel with PET-MAD, 10 runs (220 atoms): 492 to 1,207 s each on 16 vCPUs (AMD EPYC, Intel Xeon).", "r²SCAN relaxation of the stack in our DFT code, 10 runs (220 atoms): 220 to 451 s each on 16 vCPUs (AMD EPYC)."]}